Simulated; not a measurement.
{"formula": "Ca8Mn5Ti3O24", "space_group": "P4/mmm", "property": "magnetic ordering temperature, exchange couplings and magnons", "method": {"name": "r²SCAN linear response, with a classical Monte Carlo", "program": "The DFT code and UppASD 6.0.2"}, "notes": ["These values belong to the calculated collinear order, which may well not be the real one, and another order would have others.", "The spins are turned slightly, with all the electrons free to relax, and the energy is mapped on E = −Σ J e·e over pairs of unit vectors, so a positive J favours parallel spins.", "The response leaves out the U with which the crystal was relaxed.", "The model leaves out anisotropy, which can hold a collinear order against a small gain.", "The Curie–Weiss temperature is much rougher than an ordering temperature, and can have the wrong sign where couplings compete.", "A coupling's neighbours are the number of such pairs that an atom of its first site has, on average.", "With the same couplings, quantum spins S would have mean-field and Curie–Weiss temperatures (S + 1)/S times as large as these classical ones.", "An element's sites are numbered as they come in the structure.", "The remaining notes are on the crystal's structure and ground state.", "In our tests on oxides, the gap in r²SCAN with a U missed measured ones by 0.5 eV on average, and was about as often too wide as too narrow.", "r²SCAN+U can choose the wrong magnetic order, or give one to a crystal that really has none."], "caution": "Some of these results are doubtful; see the notes after them.", "structure": {"cell": {"a": 7.557, "c": 7.55}, "sites": [["Ca", "8r", 0.2481, 0.2481, 0.2442], ["Mn", "1a", 0, 0, 0], ["Mn", "1b", 0, 0, 0.5], ["Mn", "1c", 0.5, 0.5, 0], ["Mn", "2f", 0, 0.5, 0], ["Ti", "1d", 0.5, 0.5, 0.5], ["Ti", "2e", 0, 0.5, 0.5], ["O", "2g", 0, 0, 0.2486], ["O", "2h", 0.5, 0.5, 0.2446], ["O", "4i", 0, 0.5, 0.2446], ["O", "4l", 0.2495, 0, 0], ["O", "4m", 0.2456, 0, 0.5], ["O", "4n", 0.2496, 0.5, 0], ["O", "4o", 0.2494, 0.5, 0.5]], "relaxed_in": "r²SCAN+U (U = 1.7 eV on Mn and 1.4 eV on Ti)", "starting_structure": "a calculated one from the Materials Project"}, "values": {"curie_temperature_K": null, "mean_field_temperature_K": 220, "curie_weiss_temperature_K": -322, "model_keeps_the_order": false, "magnon_bandwidth_meV": null, "mean_spins_with_what_they_induce_μB": {"Mn1": 2.93, "Mn2": 2.97, "Mn3": 2.94, "Mn4": 2.95}, "chief_couplings": [{"pair": "Mn1–Mn2", "distance_Å": 3.77, "neighbours": 2, "spins": "opposed", "J_meV": -18.0}, {"pair": "Mn1–Mn4", "distance_Å": 3.78, "neighbours": 4, "spins": "opposed", "J_meV": -15.0}, {"pair": "Mn3–Mn4", "distance_Å": 3.78, "neighbours": 4, "spins": "opposed", "J_meV": -17.6}, {"pair": "Mn2–Mn4", "distance_Å": 5.34, "neighbours": 8, "spins": "parallel", "J_meV": -2.8}, {"pair": "Mn1–Mn3", "distance_Å": 5.34, "neighbours": 4, "spins": "parallel", "J_meV": -1.6}, {"pair": "Mn4–Mn4", "distance_Å": 5.34, "neighbours": 4, "spins": "parallel", "J_meV": -1.6}]}, "ground_state": {"method": "r²SCAN+U", "program": "dft", "energy_above_hull_meV_per_atom": 61, "magnetic_order": "ferrimagnetic"}, "notes_on_the_results": {"notes": ["In this calculation it is an insulator.", "All of one atom's couplings add up to: Mn1 +85.9, Mn2 +11.1, Mn3 +62.2, Mn4 +44.9 meV. In such a sum each counts as positive where it favours this order. The model fades them out between 7 and 14 Å, and each sum is of the faded ones, though the chief couplings are given whole. In the model, parallel spins lie 67 meV per spin above this order, with the structure held.", "Cooled in UppASD, the model ends in a spiral or canted state, 0.24 meV per spin below this order. That gain is 1.0% of the cooled state's energy. In that state the Mn1–Mn2 pairs at 3.77 Å that are opposed in this order have a mean cosine of −0.80, and the Mn2–Mn4 pairs at 5.34 Å that are parallel in this order have a mean cosine of +0.45.", "In a classical Monte Carlo (UppASD) the cooled state orders at 86 K, against 220 K in mean field. Since that state isn't the collinear order that was calculated, only the mean-field figure, which is nearly the same for both, is given as a value. In a ferrimagnet the Curie–Weiss temperature describes only the susceptibility far above the transition, and says little about the transition itself.", "The response is on a k-mesh of 54 points, with a smearing of 0.05 eV.", "For Cr, Mn, Fe and Ni, r²SCAN's couplings are usually too strong (judging by Alaei et al., arXiv:2504.15764). Classical spins order too low, which partly hides that in the temperature."]}, "run_times": {"this_property": ["r²SCAN single point (40 atoms, 36 k-points, spin-polarised, light settings): 17 s on 16 vCPUs (Intel Xeon).", "r²SCAN single point with exchange couplings (40 atoms, 54 k-points, spin-polarised): 2.4 min on 16 vCPUs (Intel Xeon).", "UppASD, classical Heisenberg Monte Carlo temperature scan with the model's ground state (5 spins and 317 couplings per cell, supercells of some thousands of spins): 2.4 min on 2 vCPUs (AMD EPYC).", "Together these used 47 vCPU-minutes."]}}